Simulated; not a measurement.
{"fragment": "AlH(N(CH3)2)2", "formula": "AlC4H13N2", "face": "θ-CuAl₂(001)", "about": "Part of a network of reactions for the thermal atomic layer deposition of CuAl2 on itself. The slab was cut from the crystal at rev-vdW-DF2's lattice (a = 6.044, c = 4.870 Å), and is 7.1 Å thick, with its lowest 55% of atoms held and Al outermost. In rev-vdW-DF2 it had the lowest surface energy of 29 endings of 9 low-index faces that aren't polar, each in its smallest cell, at chemical potentials midway between those of the film's equilibria with its two neighbouring solids. In rev-vdW-DF2's tests of this slab with Cl, CO and an adatom, a finer k-mesh than the energies' moved an energy of adsorption by up to 0.07 eV (5.8%), a wider cell (where the site was the same) by 0.02 eV (1.8%), and more held layers by 0.10 eV (8.0%), where the percentages are of those energies' mean size. The film is taken to be this form of the crystal, though it may grow in another, or be amorphous.", "method": "Plane-wave PAW DFT. rev-vdW-DF2 made the structures and vibrations, from starts that learned potentials proposed, and r²SCAN+rVV10, optB88-vdW and RPBE are single points on those structures. optB88-vdW is close kin to rev-vdW-DF2, so their agreement shows little, and RPBE has no dispersion, so it binds large fragments too weakly. A star marks what is adsorbed. Each fragment is alone in its cell on a clean face, where a film that grows is crowded and rough. Energies are electronic, with no zero-point energy unless they say so. The slab is Al64Cu24, with its lowest 48 atoms held, in a cell of 1.46 nm² by 25 Å, with a dipole correction. Its k-mesh is 3×3 for structures and 3×3 for energies, which are extrapolated from a Gaussian smearing of 0.2 eV. Each energy had a search for lower electronic states. rev-vdW-DF2's also tested for a magnet, and the other methods have spin only where it found one. Free molecules and solids were relaxed in rev-vdW-DF2 too, in cells and meshes of their own, and each method has one cutoff for them and the slab. Atoms count as bonded within 1.22 times the sum of their covalent radii plus 0.1 Å, and hollows of different stacking aren't told apart. Wavenumbers are with the slab held still, so by the reduced mass the stretch of a bond to one of its atoms is too low, by up to about half where that atom is much the lighter.", "search": "The learned potential PET-MAD relaxed 112 starts, which were made by docking it at random sites. It then tried 96 changes to the lowest. Another learned potential relaxed 144 more starts. DFT relaxed 5 of the proposed structures.", "known_errors": ["Against 9 binding energies of H, O and small molecules on Ru, Rh and Ir, derived from measurements, the mean absolute error was 0.33 eV (29% of the mean size) in rev-vdW-DF2, 0.49 (43%) in r²SCAN+rVV10, 0.33 (29%) in optB88-vdW and 0.29 (25%) in RPBE. In rev-vdW-DF2, all of them were too strong. RPBE's error is mostly that of NH₃ and two alkanes, which it binds too weakly or not at all. In rev-vdW-DF2, 7 differences between them of over 0.2 eV (0.61 on average) were 25% off, and 100% had the right sign. So rev-vdW-DF2 missed our pass mark (0.2 eV and 25%, with differences under 50% off and 85% right in sign). Trends between faces are barely tested. No measured case had a halogen, a precursor or a large ligand, or was on Mo or a compound.", "In all 26 whole reactions that were checked against tabulated enthalpies (of metal halides, carbonyls and RuO₄), all four methods put the way from the gaseous precursor to the film too far uphill, by a mean 1.6 to 1.9 eV a molecule (47% to 57% of the mean size). Their spread doesn't show this error, and how it's shared among the steps is unknown.", "A random 75 early fragments were searched again, about three times as hard and from another seed. In rev-vdW-DF2 that found a state over 0.1 eV lower (3% of a mean formation energy) in 6 of them, by at most 0.8 eV. The larger ones among them had had about 50 to 65 starts on PET-MAD, where later ones have 112."], "first_starts_that_became_something_else_on_PET-MAD": {"Al(N(CH3)2)2* + H*": 5}, "adsorption_energy_eV": {"reaction": "AlH(N(CH3)2)2(g) → AlH(N(CH3)2)2*", "rev-vdW-DF2": -2.67, "r²SCAN+rVV10": -2.95, "optB88-vdW": -2.74, "RPBE": -1.27, "range": "1.68 eV, 70% of their mean size (0.28 eV without RPBE)", "signs": "agree"}, "formation_energy_eV": {"reaction": "Al(solid) + 4 CH4(g) + 2 NH3(g) → AlH(N(CH3)2)2* + 4.5 H2(g)", "rev-vdW-DF2": 0.99, "r²SCAN+rVV10": 1.28, "optB88-vdW": 0.64, "RPBE": 3.29, "range": "2.65 eV, 171% of their mean size (0.64 eV without RPBE)", "signs": "agree"}, "desorption": {"about": "Whole, by detailed balance with an ideal gas, assuming that every collision sticks with no barrier, on 15 sites a nm². It may react sooner. The adsorbate's atoms vibrate harmonically on a rigid slab, with imaginary modes and those under 50 cm⁻¹ raised to that, which understates the entropy of what is loosely bound.", "°C": [200, 300, 400], "rev-vdW-DF2_zero_point_change_on_adsorbing_eV": 0.06, "free_energy_of_adsorption_at_10_Pa_eV": {"rev-vdW-DF2": [-1.08, -0.77, -0.45], "r²SCAN+rVV10": [-1.37, -1.05, -0.74], "optB88-vdW": [-1.16, -0.84, -0.53], "RPBE": [0.31, 0.63, 0.94]}, "log10_rate_constant_per_s": {"rev-vdW-DF2": [-7.7, -2.9, 0.4], "r²SCAN+rVV10": [-10.7, -5.4, -1.7], "optB88-vdW": [-8.5, -3.6, -0.2], "RPBE": [7.2, 9.3, 10.8], "range": [17.9, 14.7, 12.5], "range_without_RPBE": [3.0, 2.5, 2.1]}}, "in_rev-vdW-DF2": {"bonded": "Al to 3 Al; N to 1 Al (×2)", "bonds_to_the_slab_Å": {"Al1–Al(s)": [2.65, 2.89, 3.12], "N6–Al(s)": [2.0], "N15–Al(s)": [2.03]}, "own_bonds_Å": {"Al1–N6": 1.97, "C2–N6": 1.48, "N6–C7": 1.49, "Al1–N15": 1.96, "C11–N15": 1.49, "N15–C16": 1.48, "Al1–H20": 1.6}, "bader_charge_e": "not given, as its basins were doubtful", "work_function_eV": {"clean": 4.06, "with_it": 3.55}, "largest_move_of_a_slab_atom_Å": 0.62, "wavenumbers_cm-1": "66 88 93 160 167 194 204 207 224 229 248 250 271 278 296 340 369 410 440 499 537 574 641 876 880 1011 1015 1072 1076 1082 1089 1135 1137 1198 1200 1378 1383 1405 1409 1412 1418 1426 1428 1432 1442 1449 1457 1801 2881 2887 2899 2903 2949 2953 2953 2956 2970 2986 3004 3022", "poses_and_their_eV_above_it_on_the_structures_mesh": [["Al to 3 Al; N to 1 Al (×2)", 0.0], ["Al to 2 Al; N to 1 Al (×2)", 0.18], ["Al to 4 Al and 1 Cu; N to 1 Al (×2); H to 1 Al", 0.24], ["Al to 4 Al; N to 1 Al (×2); H to 1 Al", 0.32]], "structure_Å": "Al1 0.00 0.00 2.34; C2 2.03 -2.08 3.06; H3 1.70 -1.97 4.11; H4 1.49 -2.92 2.61; H5 3.10 -2.33 3.05; N6 1.78 -0.83 2.31; C7 2.71 0.20 2.84; H8 3.76 -0.07 2.62; H9 2.51 1.18 2.38; H10 2.58 0.30 3.93; C11 -2.62 -0.65 2.81; H12 -3.53 -1.25 2.62; H13 -2.52 -0.50 3.90; H14 -2.74 0.33 2.33; N15 -1.42 -1.35 2.27; C16 -1.26 -2.60 3.04; H17 -0.49 -3.24 2.59; H18 -0.99 -2.39 4.09; H19 -2.21 -3.17 3.04; H20 -0.12 0.79 3.74; Al(s) 1.81 -0.97 0.31; Al(s) -1.59 -1.72 0.29; Al(s) -0.34 1.14 -0.02"}, "run_times": ["a search for a fragment's poses with the learned potential PET-MAD (108 atoms): 678 s on 16 vCPUs (AMD EPYC).", "relaxations with a learned potential, and not DFT (108 atoms): 21 s on one shared H100.", "rev-vdW-DF2 relaxation of a slab, 6 runs (88 to 108 atoms): 45 to 330 s each on 16 vCPUs (AMD EPYC).", "rev-vdW-DF2 single point on a slab, with a search for lower electronic states, 3 runs (88 to 108 atoms): 29 to 459 s each on 16 vCPUs (AMD EPYC).", "r²SCAN+rVV10 single point on a slab, with a search for lower electronic states, 2 runs (88 to 108 atoms): 112 to 199 s each on 16 vCPUs (AMD EPYC).", "optB88-vdW single point on a slab, with a search for lower electronic states, 2 runs (88 to 108 atoms): 32 to 47 s each on 16 vCPUs (AMD EPYC).", "RPBE single point on a slab, with a search for lower electronic states, 2 runs (88 to 108 atoms): 34 to 50 s each on 16 vCPUs (AMD EPYC, Intel Xeon).", "rev-vdW-DF2 force constants of an adsorbate by finite differences in the DFT code, 4 runs (108 atoms): 683 to 1,289 s each on 16 vCPUs (AMD EPYC)."]}